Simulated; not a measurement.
{"formula": "Zr6FeSi2", "space_group": "P-62m", "property": "magnetic ground state among collinear orders", "method": {"name": "r²SCAN", "program": "dft", "known_error": "On metals of V to Ni other than oxides and halides in our tests, it told rightly whether a magnet has a net moment or is an antiferromagnet in 82 of 96, made strong magnets' net moments 14% too large on average, and gave moments to 13 of 22 that have no magnetic order. Its competing phases and elements may have used any of our builds. Put on one zero, their energies agreed within 0.13 meV per atom in nine of ten, but about one magnetic run in fifty ended in another state."}, "notes": ["The moments are spins alone, and a site's is that within a sphere whose radius is about 0.4 of its atom's shortest bond.", "A label such as Zr1 counts that element's sites, in the structure's order.", "Moments that are too large can reverse the polarisation's sign, as they do in iron.", "r²SCAN puts the magnetic metals Cr, Fe and Co too low in energy beside many of their compounds, so one that has been made can seem unstable, most of all where that element is among its competing phases.", "In our tests r²SCAN made most magnetic metals' net moments too large, a few by over half. A weak moment can be several times too large, and even a large one may not be real."], "caution": "Some of these results are doubtful; see the notes after them.", "values": {"magnetic_order": "ferromagnetic", "kind_of_order_is_decided_in_this_method": false, "net_moment_μB_per_formula_unit": 2.39, "magnetisation_T": 0.16, "site_moments_μB": {"Zr1": 0.1, "Fe": 1.97}, "spin_polarisation_at_fermi_level_percent": -5, "list_of_orders": [{"order": "parallel spins", "energy_meV_per_magnetic_atom": 0}, {"order": "spins opposed in none of the Fe–Fe pairs at 3.65 Å and 2/3 at 7.45 Å", "energy_meV_per_magnetic_atom": 0.3}, {"order": "spins opposed in half of the Fe–Fe pairs at 3.65 Å and none at 7.45 Å", "energy_meV_per_magnetic_atom": 23}, {"order": "spins opposed in half of the Fe–Fe pairs at 3.65 Å and 2/3 at 7.45 Å", "energy_meV_per_magnetic_atom": 29}, {"order": "spins opposed in all of the Fe–Fe pairs at 3.65 Å and none at 7.45 Å", "energy_meV_per_magnetic_atom": 53}]}, "structure": {"cell": {"a": 7.453, "c": 3.649}, "sites": [["Zr", "3f", 0.4127, 0, 0], ["Zr", "3g", 0.7495, 0, 0.5], ["Fe", "1a", 0, 0, 0], ["Si", "2d", "1/3", "2/3", 0.5]], "relaxed_in": "r²SCAN", "starting_structure": "a calculated one from the Alexandria database"}, "ground_state": {"method": "r²SCAN", "program": "dft", "energy_above_hull_meV_per_atom": 101}, "notes_on_the_results": {"notes": ["By their coarse meshes of k-points, the list's energies can be several meV off.", "The polarisation is averaged over about 0.1 eV, and is negative since it favours the minority spin.", "The magnetic order is undecided, since the lowest states are too close to rank with confidence. One of them has opposed spins and no net moment, and the values are for another.", "This is the lowest state found from 11 collinear starts. The list's distances and energies, per Fe, are from rougher runs with fewer k-points, on the structure relaxed from parallel spins. With the two compared states relaxed and with the full k-points, the best other state lies 3.2 meV per Fe higher. The list leaves out further states, from +82 up."]}}